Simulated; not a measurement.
{"formula": "ZrNbNiSi2", "space_group": "C2/m", "property": "plasma frequency and Fermi velocity", "method": {"name": "r²SCAN", "program": "The DFT code and BoltzTraP2 26.3.1", "known_error": "In our tests on 28 metals, its plasma frequencies missed the measured ones by 13% in the median and were mostly too high, most of all in the magnets Fe and FeSn, at 1.7 and 2.6 times the measured."}, "notes": ["BoltzTraP2 interpolated the bands from 404 irreducible k-points. The sums over the Fermi surface are at 300 K, without spin–orbit coupling. The plasma frequency is Drude's, unscreened. All electrons are taken to have one mean free path λ, which isn't calculated. Correlations that make electrons heavier are left out."], "structure": {"cell": {"a": 9.91, "b": 3.688, "c": 9.301, "beta": 117.66}, "sites": [["Zr", "4i", 0.1967, 0, 0.1094], ["Nb", "4i", 0.0121, 0, 0.6748], ["Ni", "4i", 0.2846, 0, 0.6416], ["Si", "4i", 0.361, 0, 0.4409], ["Si", "4i", 0.4839, 0, 0.1217]], "relaxed_in": "r²SCAN", "starting_structure": "a calculated one from the Open Quantum Materials Database"}, "values": {"plasma_frequency_eV": 3.09, "rms_fermi_velocity_1e5_m_per_s": 3.38, "resistivity_times_mean_free_path_1e-16_ohm_m2": 18.5, "lowest_plasma_frequency_eV": 2.99, "highest_plasma_frequency_eV": 3.22, "resistivity_times_mean_free_path_along_best_axis_1e-16_ohm_m2": 17.6, "resistivity_times_mean_free_path_along_worst_axis_1e-16_ohm_m2": 20.3}, "ground_state": {"method": "r²SCAN", "program": "dft", "energy_above_hull_meV_per_atom": 43, "magnetic_order": "none"}, "notes_on_the_results": {"notes": ["The plasma frequency is 3.22 eV at 5° from [10−1], 3.05 along b and 2.99 along [101], with a root mean square of 3.09. On their own k-mesh, these sums have 0.48 states per eV and atom at the Fermi level.", "The resistivity times λ is 17.6 × 10⁻¹⁶ Ω m² at 8° from [10−1], 18.0 along b and 20.3 at 4° from [101], with a harmonic mean of 18.5."]}, "run_times": {"this_property": ["r²SCAN single point with band energies, 3 runs (10 atoms, 384 k-points): from 12 s (bands at 148 k-points) to 18 s (bands at 320 k-points) on 16 vCPUs (AMD EPYC), summing to 45 s.", "BoltzTraP2, band interpolation and Boltzmann transport, 2 runs (10 atoms): 3 s (5 bands, 148 irreducible k-points) and 4 s (6 bands, 404 irreducible k-points) on 4 vCPUs (AMD EPYC).", "Together these used 12 vCPU-minutes."]}}